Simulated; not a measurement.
{"formula": "Y4SiSbTe2", "space_group": "P2/m", "property": "plasma frequency and Fermi velocity", "method": {"name": "r²SCAN+rVV10", "program": "The DFT code and BoltzTraP2 26.3.1", "known_error": "In our tests on 28 metals, its plasma frequencies missed the measured ones by 13% in the median and were mostly too high, most of all in the magnets Fe and FeSn, at 1.7 and 2.6 times the measured."}, "notes": ["BoltzTraP2 interpolated the bands from 660 irreducible k-points. The sums over the Fermi surface are at 300 K, without spin–orbit coupling. The plasma frequency is Drude's, unscreened. All electrons are taken to have one mean free path λ, which isn't calculated. Correlations that make electrons heavier are left out."], "values": {"plasma_frequency_eV": 3.47, "rms_fermi_velocity_1e5_m_per_s": 7.11, "resistivity_times_mean_free_path_1e-16_ohm_m2": 29.3, "lowest_plasma_frequency_eV": 3.31, "highest_plasma_frequency_eV": 3.63, "resistivity_times_mean_free_path_along_best_axis_1e-16_ohm_m2": 28.0, "resistivity_times_mean_free_path_along_worst_axis_1e-16_ohm_m2": 31.1}, "structure": {"cell": {"a": 7.467, "b": 4.283, "c": 7.507, "beta": 109.27}, "sites": [["Y", "2m", 0.2416, 0, 0.771], ["Y", "2n", 0.2291, 0.5, 0.2237], ["Si", "1a", 0, 0, 0], ["Sb", "1e", 0.5, 0.5, 0], ["Te", "1f", 0, 0.5, 0.5], ["Te", "1g", 0.5, 0, 0.5]], "relaxed_in": "r²SCAN+rVV10", "starting_structure": "a calculated one from the Alexandria database"}, "ground_state": {"method": "r²SCAN+rVV10", "program": "dft", "energy_above_hull_meV_per_atom": 11, "magnetic_order": "none"}, "notes_on_the_results": {"notes": ["The plasma frequency is 3.63 eV along b, 3.48 at 6° from the normal to the bc plane and 3.31 at 6° from c, with a root mean square of 3.47. On their own k-mesh, these sums have 0.26 states per eV and atom at the Fermi level.", "The resistivity times λ is 28.0 × 10⁻¹⁶ Ω m² along b, 28.9 at 8° from the normal to the bc plane and 31.1 at 8° from c, with a harmonic mean of 29.3."]}, "run_times": {"this_property": ["r²SCAN+rVV10 single point with band energies, 5 runs (8 atoms, 224 k-points): from 12 s (bands at 100 k-points) to 22 s (bands at 320 k-points) on 16 vCPUs (AMD EPYC), summing to 76 s.", "BoltzTraP2, band interpolation and Boltzmann transport, 3 runs (8 atoms, 2 bands): from 3 s (100 irreducible k-points) to 5 s (660 irreducible k-points) on 4 vCPUs (AMD EPYC), summing to 12 s.", "Together these used 21 vCPU-minutes."]}}